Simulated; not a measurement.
{"formula": "Sc6Ga2O", "space_group": "Fm-3m", "property": "surface energy and work function", "of": {"face": "(1 1 1)", "termination": "half a plane of O, with Sc3Ga at 1.27 Å beneath it as cut"}, "method": {"name": "r²SCAN on a slab", "program": "dft", "known_error": "In our r²SCAN tests on four faces of Fe and Ni, work functions were 0.25 to 1.0 eV too low, and Fe's mean surface energy matched measurement; other magnets' are untested."}, "notes": ["The slab was started in the crystal's magnetic order, and no other was tried at the face.", "The surface stress is rough: in our test on one face of a metal, it went from 0.8 to 1.9 N/m with the mesh and the thickness.", "The cut leaves half of one plane on each side, and a face that ends in a whole plane can have very different values.", "The cut breaks 18.1 Sc–Ga (3.09 Å), 18.1 Sc–Sc (3.12 Å) and 9.0 Sc–O (2.20 Å) bonds per nm², for the two new faces together.", "The slab is bare and stoichiometric. A learned potential (PET-OMat) chose its cut and starting positions, from which r²SCAN relaxed it. A reconstruction may have been missed, and no other thickness was tried.", "The remaining notes are on the crystal's structure and ground state.", "r²SCAN can give a metal moments that are too large, or that the real one lacks, and can choose the wrong order."], "structure": {"cell": {"a": 8.753}, "sites": [["Sc", "24e", 0.2517, 0, 0], ["Ga", "8c", 0.25, 0.25, 0.25], ["O", "4a", 0, 0, 0]], "relaxed_in": "r²SCAN", "starting_structure": "a calculated one from the Alexandria database", "slab": {"atoms": 54, "thickness_A": 15.2, "surface_cell": {"a": 6.19, "b": 10.72, "gamma": 90.0}}}, "values": {"surface_energy_J_per_m2": 1.2, "work_function_eV": 3.77, "tensile_surface_stress_averaged_over_directions_N_per_m": 0.1, "outer_atoms_move_out_from_slab_middle_A": {"O": -0.3}}, "ground_state": {"method": "r²SCAN", "program": "dft", "energy_above_hull_meV_per_atom": 47, "magnetic_order": "ferromagnetic"}, "notes_on_the_results": {"notes": ["Another cut of this face gives 1.24 J/m², as the mean of its two sides."]}, "run_times": {"this_property": ["The learned potential PET-OMat, first guess at the structure, which DFT may not use (9 atoms): 11 s on 4 vCPUs (Intel Xeon).", "The learned potential PET-OMat, screening and relaxations of candidate slabs, 3 runs (at most 96 atoms): from 29 s (1 face) to 78 s (7 faces) on 16 vCPUs (AMD EPYC), summing to 2.3 min.", "r²SCAN relaxation in a fixed cell, 4 runs (spin-polarised, cell with vacuum): from 2.1 min (27 atoms, 36 k-points, 5 steps) to 4.4 min (54 atoms, 24 k-points, 6 steps) on 16 vCPUs (Intel Xeon), summing to 11 min.", "r²SCAN single point, 4 runs (spin-polarised, cell with vacuum): from 40 s to 4.9 min (both of those: 27 atoms, 81 k-points) on 16 vCPUs, summing to 13 min.", "r²SCAN single point (9 atoms, 1,323 k-points, spin-polarised): 5.5 min on 4 vCPUs (Intel Xeon Platinum 8488C).", "r²SCAN single point, 2 runs (9 atoms, spin-polarised): 69 s (1,053 k-points) and 83 s (1,215 k-points) on 4 vCPUs.", "r²SCAN single point (18 atoms, 702 k-points, spin-polarised): 89 s on 16 vCPUs (AMD EPYC).", "Together these used 8.1 vCPU-hours.", "These runs were for 4 cuts of its faces together."]}}